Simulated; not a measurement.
{"formula": "Mn2RhPt", "space_group": "P4/mmm", "property": "plasma frequency and Fermi velocity", "method": {"name": "r²SCAN", "program": "The DFT code and BoltzTraP2 26.3.1", "known_error": "In our tests on 28 metals, its plasma frequencies missed the measured ones by 13% in the median and were mostly too high, most of all in the magnets Fe and FeSn, at 1.7 and 2.6 times the measured."}, "notes": ["BoltzTraP2 interpolated the bands from 1458 irreducible k-points. The sums over the Fermi surface are at 300 K, without spin–orbit coupling. The plasma frequency is Drude's, unscreened. All electrons are taken to have one mean free path λ, which isn't calculated. Correlations that make electrons heavier are left out.", "These are the figures of the magnetic order that is given, and can change much with that order.", "The remaining notes are on the crystal's structure and ground state.", "r²SCAN can give a metal moments that are too large, or that the real one lacks, and can choose the wrong order.", "r²SCAN's large moments on Mn made several metals' volumes over 5% too large in our tests."], "caution": "The crystal's structure or ground state is in some doubt; see the notes after the results.", "structure": {"cell": {"a": 3.955, "c": 3.633}, "sites": [["Mn", "2e", 0, 0.5, 0.5], ["Rh", "1a", 0, 0, 0], ["Pt", "1c", 0.5, 0.5, 0]], "relaxed_in": "r²SCAN", "starting_structure": "a calculated one from the Open Quantum Materials Database"}, "values": {"plasma_frequency_eV": 4.08, "rms_fermi_velocity_1e5_m_per_s": 3.07, "resistivity_times_mean_free_path_1e-16_ohm_m2": 10.6, "lowest_plasma_frequency_eV": 3.39, "highest_plasma_frequency_eV": 4.38, "resistivity_times_mean_free_path_along_best_axis_1e-16_ohm_m2": 9.15, "resistivity_times_mean_free_path_along_worst_axis_1e-16_ohm_m2": 15.3}, "ground_state": {"method": "r²SCAN", "program": "dft", "energy_above_hull_meV_per_atom": 1, "magnetic_order": "antiferromagnetic"}, "notes_on_the_results": {"notes": ["The plasma frequency is 4.38 eV in the ab plane and 3.39 along c, with a root mean square of 4.08. On their own k-mesh, these sums have 0.96 states per eV and atom at the Fermi level.", "The resistivity times λ is 9.15 × 10⁻¹⁶ Ω m² in the ab plane and 15.3 along c, with a harmonic mean of 10.6.", "The remaining notes are on the crystal's structure and ground state.", "The crystal's relaxation moved far from the starting structure."]}, "run_times": {"this_property": ["r²SCAN single point with band energies, 6 runs (4 atoms, 3,600 k-points, spin-polarised): from 15 s (bands at 225 k-points) to 39 s (bands at 320 k-points) on 16 vCPUs (Intel Xeon), summing to 2.2 min.", "BoltzTraP2, band interpolation and Boltzmann transport, 3 runs (4 atoms): from 7 s (12 bands, 225 irreducible k-points) to 17 s (14 bands, 1,458 irreducible k-points) on 4 vCPUs (AMD EPYC), summing to 33 s.", "Together these used 38 vCPU-minutes."]}}